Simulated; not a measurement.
{"formula": "Co2RuIr", "space_group": "I-4m2", "property": "magnetic ground state among collinear orders", "method": {"name": "r²SCAN", "program": "dft", "known_error": "On metals of V to Ni other than oxides and halides in our tests, it told rightly whether a magnet has a net moment or is an antiferromagnet in 82 of 96, made strong magnets' net moments 14% too large on average, and gave moments to 13 of 22 that have no magnetic order. Its competing phases and elements may have used any of our builds. Put on one zero, their energies agreed within 0.13 meV per atom in nine of ten, but about one magnetic run in fifty ended in another state."}, "notes": ["The moments are spins alone, and a site's is that within a sphere whose radius is about 0.4 of its atom's shortest bond.", "A label such as Co1 counts that element's sites, in the structure's order.", "The values with spin–orbit coupling rest on a further run, with no atom moved and the spins started along c. All the others leave it out.", "Moments that are too large can reverse the polarisation's sign, as they do in iron.", "r²SCAN puts the magnetic metals Cr, Fe and Co too low in energy beside many of their compounds, so one that has been made can seem unstable, most of all where that element is among its competing phases.", "In our tests r²SCAN made most magnetic metals' net moments too large, a few by over half. A weak moment can be several times too large, and even a large one may not be real."], "caution": "Some of these results are doubtful; see the notes after them.", "values": {"magnetic_order": "ferromagnetic", "kind_of_order_is_decided_in_this_method": true, "net_moment_μB_per_formula_unit": 4.09, "magnetisation_T": 0.96, "site_moments_μB": {"Co1": 1.86, "Co2": 1.86, "Ru": 0.46, "Ir": 0.13}, "spin_polarisation_at_fermi_level_percent": -18, "with_spin_orbit": {"sizes_of_spin_moments_μB": {"Co": 1.85, "Ru": 0.49}, "net_spin_moment_μB_per_formula_unit": 4.09}, "without_it_on_the_same_k_points": {"sizes_of_spin_moments_μB": {"Co": 1.87, "Ru": 0.48}, "net_spin_moment_μB_per_formula_unit": 4.14}, "list_of_orders": [{"order": "parallel spins", "energy_meV_per_magnetic_atom": 0}, {"order": "spins opposed in 1/4 of the Co1–Co2 pairs at 2.61 Å and half of the Co2–Co2 pairs at 3.66 Å (0.1 μB on Ru)", "energy_meV_per_magnetic_atom": 18.2}, {"order": "spins opposed in half of the Co1–Ru pairs at 2.59 Å, 1/4 of the Co1–Co2 pairs at 2.61 Å and half of the Co2–Co2 pairs at 3.66 Å (0.2 μB on Ru)", "energy_meV_per_magnetic_atom": 36}]}, "structure": {"cell": {"a": 3.66, "c": 7.452}, "sites": [["Co", "2a", 0, 0, 0], ["Co", "2c", 0, 0.5, 0.25], ["Ru", "2b", 0, 0, 0.5], ["Ir", "2d", 0, 0.5, 0.75]], "relaxed_in": "r²SCAN", "starting_structure": "a calculated one from the Alexandria database"}, "ground_state": {"method": "r²SCAN", "program": "dft", "energy_above_hull_meV_per_atom": 144}, "notes_on_the_results": {"notes": ["By their coarse meshes of k-points, the list's energies can be several meV off.", "The polarisation is averaged over about 0.1 eV, and is negative since it favours the minority spin.", "This is the lowest state found from 12 collinear starts. The list's distances and energies, per Co, are from rougher runs with fewer k-points, on the structure relaxed from parallel spins. With the two compared states relaxed and with the full k-points, the best other state of short period (spins opposed in half of the Co1–Ru pairs at 2.59 Å, 1/4 of Co1–Co2 at 2.61 Å and half of Co2–Co2 at 3.66 Å) lies 25 meV per Co higher. An order that turns over less often, as with two layers up and two down, or unevenly, as with one spin in four, lies closer to parallel spins, at +9.9 meV per Co with the full k-points, but isn't counted as the best other state. The list leaves out further states, from +57 up."]}}